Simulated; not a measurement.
{"formula": "Pd2ZnIn2", "space_group": "P-3m1", "property": "orbital make-up of the electronic states", "method": {"name": "r²SCAN, with Löwdin's projections of the states", "program": "our DFT code", "known_error": "In our tests on 61 crystals, our DFT code and VASP agreed within 0.05 eV on a centre and 1 point on a share nine times in ten, but another choice of orbitals often changes a share by 10 to 60% of itself, and typically moves a centre by 0.1 eV, or by 0.3 for an early metal's d and 0.7 for a metal's p."}, "notes": ["Our DFT code projects the states on free atoms' orbitals, made orthogonal by Löwdin's method, and our own script averages over energy, so counts and shares are approximate.", "A shell's centre is the mean energy of the middle 80% of its filled states, over all its element's atoms, and its marks are the means around their 10% and 90% points. Its count includes its share of the bonds, so a formally empty shell has one too.", "In our tests against measurement (in arXiv:1505.05245 and arXiv:2007.11150), r²SCAN put the d states of Zn and Cd 1.6 to 3.2 eV too high.", "Energies are from the Fermi level, and states are counted down to −12 eV, or −17 for Zn 3d, In 5s and In 5p. A shell may have gaps between its marks, so its centre is a mean and needn't be a level. Weight in a distant band can pull a mark far out, and the centre too.", "Densities of states are of both spins, and are converged to about 5%, except beside narrow peaks and in dips. Those at the Fermi level are averaged over about 0.1 eV, so beside a steep edge they take in its tail.", "The rest of the states lies in shells that aren't named, such as most elements' outer s, or in no orbital, as between the atoms. Most metals' empty p shells aren't projected on, so their neighbours' counts and shares take in part of that weight.", "These states are calculated without spin–orbit coupling, which would split In 5p."], "values": {"filled_shells": {"Pd 4d": {"electrons_per_atom": 9.4, "centre_eV": -3.25, "lower_mark_eV": -4.9, "upper_mark_eV": -2.0}, "Zn 3d": {"electrons_per_atom": 10.0, "centre_eV": -7.31, "lower_mark_eV": -7.5, "upper_mark_eV": -6.7}, "In 5s": {"electrons_per_atom": 1.1, "centre_eV": -6.02, "lower_mark_eV": -8.5, "upper_mark_eV": -1.7}, "In 5p": {"electrons_per_atom": 2.2, "centre_eV": -3.22, "lower_mark_eV": -7.1, "upper_mark_eV": -0.5}}, "states_at_the_fermi_level_per_eV_per_atom": 0.29, "mean_states_per_eV_per_atom_in_ranges_from_the_fermi_level": {"−1.5 to 0 eV": 0.42, "−0.3 to 0 eV": 0.34, "0 to 0.3 eV": 0.27, "0 to 1.5 eV": 0.23}, "shares_at_the_fermi_level_percent": {"In 5p": 49, "Pd 4d": 23, "In 5s": 9, "Zn 3d": 1, "the rest": 19}, "states_at_the_fermi_level_per_eV_per_atom_of_its_element": {"Pd 4d": 0.16, "Zn 3d": 0.008, "In 5s": 0.065, "In 5p": 0.35}}, "structure": {"cell": {"a": 4.363, "c": 5.587}, "sites": [["Pd", "2d", "1/3", "2/3", 0.145], ["Zn", "1a", 0, 0, 0], ["In", "2d", "1/3", "2/3", 0.6488]], "relaxed_in": "r²SCAN", "starting_structure": "a guess, made by putting other elements into a known structure and scaling its cell"}, "ground_state": {"method": "r²SCAN", "program": "our DFT code", "energy_above_hull_meV_per_atom": 15, "magnetic_order": "none"}, "notes_on_the_results": {"notes": ["Within 1.5 eV of the Fermi level the density of states, per eV and atom and averaged over about 0.1 eV, is highest (0.46) at −1.20 eV. Within 1.5 eV of the Fermi level it is lowest (0.19) at the upper end of that range."]}, "run_times": {"this_property": ["Our DFT code, r²SCAN single point with density of states (5 atoms, 567 k-points, 3,468-point k-mesh for the density of states): 32 s on 4 vCPUs (AMD EPYC)."]}}